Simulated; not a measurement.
{"formula": "TlCrSn2Cl8", "space_group": "P-1", "property": "relaxed structure and formation energy", "method": {"name": "r²SCAN+U+rVV10 (U = 1 eV on Cr)", "program": "our DFT code", "known_error": "On oxides and halides with a U in our tests, it missed measured formation enthalpies by 0.03 eV per atom and volumes by 2% on average. Its competing phases and elements may have used any of our builds. Put on one zero, their energies agreed within 0.13 meV per atom in nine of ten, but about one magnetic run in fifty ended in another state."}, "notes": ["A learned potential took the relaxation's first steps, and DFT finished it. No distortion of lower symmetry was looked for, except any that an order of spins or orbitals brings, so the crystal may be unstable against one.", "The values with spin–orbit coupling rest on a further run, with no atom moved and the spins started along c. All the others leave it out. In our tests on six compounds, our DFT code and VASP differed by 0.01 eV per atom on average in the coupling's effect on the formation energy.", "The hull is built from a list of measured and predicted phases of these elements, in the same method. Most of those were relaxed by a learned potential and then loosely by DFT, which in a few left the potential's cell as it was.", "The energies of the metals with a U, and of O₂, F₂ and Cl₂, each have a shift that is fitted to measured formation enthalpies.", "A label such as Cl1 counts that element's sites, in the structure's order.", "The formation energy is relative to hcp Tl, Cr's fitted energy, grey Sn and Cl₂'s fitted energy.", "Our list of phases has no other structure of this formula, so none was compared.", "In our tests on five chlorides and bromides, the gap in r²SCAN with a U was up to 1.5 eV too narrow.", "r²SCAN+U+rVV10 can choose the wrong magnetic order, or give one to a crystal that really has none."], "caution": "Some of these results are doubtful; see the notes after them.", "values": {"formation_energy_eV_per_atom": -1.222, "energy_above_hull_meV_per_atom": 35, "band_gap_eV": 2.0, "gap_is_direct": false, "least_direct_gap_eV": 2.1, "density_g_per_cm3": 4.07, "volume_Å3_per_atom": 26.45, "magnetic_order": "ferromagnetic", "kind_of_order_is_decided_in_this_method": false, "net_moment_μB_per_formula_unit": 3.0, "formation_energy_with_spin_orbit_eV_per_atom": -1.2, "band_gap_with_spin_orbit_eV": 1.99, "dimensions_of_bonding": 3, "is_polar": false, "nearest_neighbours_Å": {"Cr–Cl": 2.34, "Sn–Cl": 2.61, "Tl–Cl": 3.13}, "neighbours": {"Tl": "10 Cl at 3.13 to 3.69 Å [2 more Cl at 4.18 Å]", "Cr": "6 Cl (4 at 2.34 and 2 at 2.40 Å) [CrCl₆ octahedron, angles 86 to 94°]", "Sn": "5 Cl at 2.61 to 3.11 Å [1 more Cl at 3.31 Å]", "Cl1 and Cl4": "1 Cr at 2.34 to 2.40 Å, 1 Sn at 2.73 to 2.82 Å (Cr–Cl–Sn 87 to 88°) and 1 Tl at 3.32 to 3.58 Å", "Cl2": "1 Cr at 2.34 Å, 1 Sn at 3.11 Å and 1 Tl at 3.13 Å", "Cl3": "2 Sn at 2.61 and 2.78 Å (103° apart) and 2 Tl at 3.53 and 3.69 Å"}, "shortest_distances_of_other_pairs_Å": {"Cr–Sn": 3.58}, "lowest_mixture_of_other_formulas": [{"formula": "SnCl2", "space_group": "Pnma", "share_of_atoms": 0.5, "formation_energy_eV_per_atom": -1.144, "structure_is_from": "the Materials Project"}, {"formula": "Tl3Cr2Cl9", "space_group": "P6_3/mmc", "share_of_atoms": 0.389, "formation_energy_eV_per_atom": -1.353, "structure_is_from": "Alexandria"}, {"formula": "CrCl3", "space_group": "R-3", "share_of_atoms": 0.111, "formation_energy_eV_per_atom": -1.428, "structure_is_from": "the Materials Project"}], "energy_above_that_mixture_meV_per_atom": 35}, "structure": {"cell": {"a": 6.42, "b": 6.462, "c": 8.219, "alpha": 90.03, "beta": 109.39, "gamma": 98.81}, "sites": [["Tl", "1a", 0, 0, 0], ["Cr", "1b", 0, 0, 0.5], ["Sn", "2i", 0.3553, 0.4646, 0.7277], ["Cl", "2i", 0.1008, 0.7152, 0.3851], ["Cl", "2i", 0.2106, 0.2256, 0.3688], ["Cl", "2i", 0.2526, 0.5517, 0.9988], ["Cl", "2i", 0.3244, 0.0405, 0.7559]], "relaxed_in": "r²SCAN+U+rVV10 (U = 1 eV on Cr)", "before_relaxation": {"source": "a calculated one from the Alexandria database", "space_group": "P-1", "cell": {"a": 6.203, "b": 7.339, "c": 8.575, "alpha": 103.16, "beta": 104.35, "gamma": 90.19}, "sites": [["Tl", "1a", 0, 0, 0], ["Cr", "1b", 0, 0, 0.5], ["Sn", "2i", 0.4744, 0.3905, 0.7342], ["Cl", "2i", 0.1656, 0.7224, 0.3955], ["Cl", "2i", 0.2002, 0.181, 0.385], ["Cl", "2i", 0.2607, 0.6229, 0.98], ["Cl", "2i", 0.2996, 0.0664, 0.7468]]}}, "notes_on_the_results": {"notes": ["Another state ties with parallel spins, which are shown by convention.", "The lowest orders that were compared lie within 1 meV per magnetic atom of each other, so in this method the crystal would order only below about 10 K, if at all, unless other pairs of spins couple more strongly.", "The crystal's relaxation moved far from the starting structure.", "Through its 10 Cl, Tl shares faces with 2 Cr and 2 Sn, edges with 2 Tl, and corners with 8 Sn. Through its 6 Cl, Cr shares faces with 2 Tl and 2 Sn. Through its 5 Cl, Sn shares faces with 1 Tl and 1 Cr, an edge with 1 Sn, and corners with 4 Tl.", "The magnetic order is undecided, since the lowest states are too close to rank with confidence.", "The gap depends on the order: in r²SCAN+U+rVV10 and on the same k-points, another state, with opposed spins and no net moment, has a gap that is 0.08 eV wider.", "Occupations of the d shells' natural orbitals, out of 1 for each spin, with U = 1 eV on Cr: Cr, majority 0.99 × 2, 0.98, 0.39, 0.36 and minority 0.27, 0.24, 0.09, 0.08, 0.07.", "The band gap runs from the top of the valence bands at the zone-boundary point k = (0, 0.5, −0.5) in the minority spin to the bottom of the conduction bands at the zone-boundary point k = (0.5, 0, −0.5) in the other. The least direct gap within one spin lies at the zone-boundary point k = (0.5, 0, −0.5). Here k is in the reciprocal axes of the conventional cell."]}, "run_times": {"relaxation_and_ground_state": ["The learned potential PET-OMat, first guess at the structure, which DFT may not use (12 atoms): 8 s on 4 vCPUs (AMD EPYC).", "Our DFT code, r²SCAN+U+rVV10 single point, 20 runs (spin-polarised): from 6 s (24 atoms, 24 k-points, light settings) to 34 s (24 atoms, 48 k-points, light settings) on 16 vCPUs, summing to 5.9 min.", "Our DFT code, r²SCAN+U+rVV10 single point (12 atoms, 36 k-points, light settings): 18 s on 4 vCPUs (Intel Xeon).", "Our DFT code, r²SCAN+U+rVV10 relaxation, 4 runs (spin-polarised): from 7 s (12 atoms, 36 k-points, 2 steps) to 64 s (12 atoms, 32 k-points, 13 steps) on 16 vCPUs, summing to 2.6 min.", "Our DFT code, r²SCAN+U+rVV10 single point with band energies, 5 runs (12 atoms, spin-polarised): from 15 s (18 k-points, bands at 18 k-points) to 43 s (144 k-points, bands at 75 k-points) on 16 vCPUs (Intel Xeon), summing to 2.8 min.", "Our DFT code, r²SCAN+U+rVV10+SOC single point with band energies (12 atoms, 18 k-points, bands at 18 k-points): 33 s on 16 vCPUs (Intel Xeon).", "Together these used 3.2 vCPU-hours."]}}